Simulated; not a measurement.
{"series": "Loss of an alkene from X in GaX3, in the gas", "what_changes": "the ligand X", "about": "These values are gathered from the members' own records, and the series may have further members that aren't given here. A pair of members is compared in the methods that have both. The methods disagree on it if two put it in opposite orders, each by more than any stated margin, and it's otherwise too close to tell if one is within that margin. Signs are counted likewise. A percentage is null where the mean size is within the margin. Agreement between methods doesn't show that they're right.", "quantities": [{"quantity": "the reaction's enthalpy at 298 K, in kJ/mol", "methods_and_checks": ["Single points, in Gaussian bases, on PBE0-D3(BJ) structures, with shared vibrational and spin–orbit terms. CCSD(T) is in a triple-zeta basis, with MP2's correction to quadruple zeta. A member may never have been made. The check that follows covers only the members that are marked as within it. On 16 measured enthalpies of reductive elimination (of H2, CH4, SiH4 or a halogen, mostly from groups 13 and 14), ωB97M-V is off by a mean of 11 kJ/mol (3.7%), and passes the marks that were set beforehand."], "members": [{"member": "Ga(NHtBu)3 (X = NHtBu, tert-butylamido)", "ωB97M-V": 62.0, "PBE0-D3(BJ)": 67.5, "r²SCAN-D4": 60.2, "ωB97M(2)": 64.9, "CCSD(T)": 61.9}, {"member": "Ga(NEtMe)3 (X = NEtMe, ethylmethylamido)", "ωB97M-V": 77.5, "PBE0-D3(BJ)": 90.5, "r²SCAN-D4": 83.0, "ωB97M(2)": 79.5, "CCSD(T)": 74.0}, {"member": "Ga(NEt2)3 (X = NEt2, diethylamido)", "ωB97M-V": 75.5, "PBE0-D3(BJ)": 88.2, "r²SCAN-D4": 80.0, "ωB97M(2)": 77.2, "CCSD(T)": 71.6}, {"member": "Ga(NiPr2)3 (X = NiPr2, diisopropylamido)", "ωB97M-V": 46.4, "PBE0-D3(BJ)": 51.8, "r²SCAN-D4": 42.0, "ωB97M(2)": 46.3}, {"member": "Ga(OEt)3 (X = OEt, ethoxo)", "ωB97M-V": 52.7, "PBE0-D3(BJ)": 64.8, "r²SCAN-D4": 59.6, "ωB97M(2)": 54.0, "CCSD(T)": 48.1}, {"member": "Ga(OtBu)3 (X = OtBu, tert-butoxo)", "ωB97M-V": 64.9, "PBE0-D3(BJ)": 67.2, "r²SCAN-D4": 65.9, "ωB97M(2)": 66.8, "CCSD(T)": 63.0}], "agreement": {"margin": 4.0, "all methods": {"on_each_member's_sign": {"agree": 6, "disagree": 0}, "on_each_pair's_order": {"agree": 11, "disagree": 0, "too_close_to_tell": 4}}, "PBE0-D3(BJ) against ωB97M-V": {"on_each_member's_sign": {"agree": 6, "disagree": 0}, "on_each_pair's_order": {"agree": 11, "disagree": 0, "too_close_to_tell": 4}, "mean_difference": 8.5, "mean_absolute_difference_as_percent_of_the_mean_size": 13.5, "mean_absolute_difference_in_changes_between_members_as_percent_of_their_mean_size": 36.2}, "r²SCAN-D4 against ωB97M-V": {"on_each_member's_sign": {"agree": 6, "disagree": 0}, "on_each_pair's_order": {"agree": 12, "disagree": 0, "too_close_to_tell": 3}, "mean_difference": 1.95, "mean_absolute_difference_as_percent_of_the_mean_size": 6.4, "mean_absolute_difference_in_changes_between_members_as_percent_of_their_mean_size": 36.1}, "ωB97M(2) against ωB97M-V": {"on_each_member's_sign": {"agree": 6, "disagree": 0}, "on_each_pair's_order": {"agree": 13, "disagree": 0, "too_close_to_tell": 2}, "mean_difference": 1.62, "mean_absolute_difference_as_percent_of_the_mean_size": 2.6, "mean_absolute_difference_in_changes_between_members_as_percent_of_their_mean_size": 7.6}, "CCSD(T) against ωB97M-V": {"on_each_member's_sign": {"agree": 5, "disagree": 0}, "on_each_pair's_order": {"agree": 8, "disagree": 0, "too_close_to_tell": 2}, "mean_difference": -2.8, "mean_absolute_difference_as_percent_of_the_mean_size": 4.2, "mean_absolute_difference_in_changes_between_members_as_percent_of_their_mean_size": 17.4}}}, {"quantity": "the saddle point's enthalpy over the separate reactants at 298 K, in kJ/mol", "methods_and_checks": ["Single points, in Gaussian bases, on PBE0-D3(BJ) structures, with shared vibrational and spin–orbit terms. CCSD(T) is in a triple-zeta basis, with MP2's correction to quadruple zeta. A member may never have been made. The check that follows covers only the members that are marked as within it. A check on 9 measured activation energies (of β-hydride elimination from alkyls of B, Al and Ga, and of the decay of SiH4, Si2H6 and GeH4) missed its marks, as only 5 gave a saddle in PBE0. With ωB97M-V added for such saddles, 9 of the same cases give one, and ωB97M-V is off by a mean of 10 kJ/mol (6.3%), and most on Si2H6, whose saddle lies under its products. Its changes between like molecules are 83% off, and too few are clear for a verdict."], "members": [{"member": "Ga(NHtBu)3 (X = NHtBu, tert-butylamido)", "ωB97M-V": 270.7, "PBE0-D3(BJ)": 263.4, "r²SCAN-D4": 258.9, "ωB97M(2)": 274.9, "CCSD(T)": 274.3}, {"member": "Ga(NEtMe)3 (X = NEtMe, ethylmethylamido)", "ωB97M-V": 269.6, "PBE0-D3(BJ)": 260.7, "r²SCAN-D4": 254.0, "ωB97M(2)": 268.9, "CCSD(T)": 266.6}, {"member": "Ga(NEt2)3 (X = NEt2, diethylamido)", "ωB97M-V": 268.0, "PBE0-D3(BJ)": 260.8, "r²SCAN-D4": 254.9, "ωB97M(2)": 268.9, "CCSD(T)": 267.4}, {"member": "Ga(NiPr2)3 (X = NiPr2, diisopropylamido)", "ωB97M-V": 267.8, "PBE0-D3(BJ)": 259.9, "r²SCAN-D4": 254.2, "ωB97M(2)": 270.1}, {"member": "Ga(OEt)3 (X = OEt, ethoxo)", "ωB97M-V": 257.4, "PBE0-D3(BJ)": 252.0, "r²SCAN-D4": 237.8, "ωB97M(2)": 257.5, "CCSD(T)": 259.8}, {"member": "Ga(OtBu)3 (X = OtBu, tert-butoxo)", "ωB97M-V": 244.6, "PBE0-D3(BJ)": 235.8, "r²SCAN-D4": 219.1, "ωB97M(2)": 244.7, "CCSD(T)": 249.7}], "agreement": {"margin": 4.0, "all methods": {"on_each_member's_sign": {"agree": 6, "disagree": 0}, "on_each_pair's_order": {"agree": 9, "disagree": 0, "too_close_to_tell": 6}}, "PBE0-D3(BJ) against ωB97M-V": {"on_each_member's_sign": {"agree": 6, "disagree": 0}, "on_each_pair's_order": {"agree": 9, "disagree": 0, "too_close_to_tell": 6}, "mean_difference": -7.58, "mean_absolute_difference_as_percent_of_the_mean_size": 2.9, "mean_absolute_difference_in_changes_between_members_as_percent_of_their_mean_size": 13.7}, "r²SCAN-D4 against ωB97M-V": {"on_each_member's_sign": {"agree": 6, "disagree": 0}, "on_each_pair's_order": {"agree": 9, "disagree": 0, "too_close_to_tell": 6}, "mean_difference": -16.5, "mean_absolute_difference_as_percent_of_the_mean_size": 6.3, "mean_absolute_difference_in_changes_between_members_as_percent_of_their_mean_size": 53.8}, "ωB97M(2) against ωB97M-V": {"on_each_member's_sign": {"agree": 6, "disagree": 0}, "on_each_pair's_order": {"agree": 9, "disagree": 0, "too_close_to_tell": 6}, "mean_difference": 1.15, "mean_absolute_difference_as_percent_of_the_mean_size": 0.5, "mean_absolute_difference_in_changes_between_members_as_percent_of_their_mean_size": 19.1}, "CCSD(T) against ωB97M-V": {"on_each_member's_sign": {"agree": 5, "disagree": 0}, "on_each_pair's_order": {"agree": 7, "disagree": 0, "too_close_to_tell": 3}, "mean_difference": 1.5, "mean_absolute_difference_as_percent_of_the_mean_size": 1.1, "mean_absolute_difference_in_changes_between_members_as_percent_of_their_mean_size": 31.7}}}]}